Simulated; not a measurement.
{"formula": "Pd2MoO6", "space_group": "P4_2/mnm", "property": "band gap", "method": {"name": "HSE06, without phonons or spin–orbit coupling", "program": "dft", "known_error": "In our one test on a magnet of a 4d or 5d metal HSE06's gap was about 2 eV wider than the measured one, and in 44 magnetic insulators of 3d metals it missed by 0.7 eV on average."}, "notes": ["HSE06's band edges were sought on its k-mesh, at points where the ground state's bands lie at or near their edges, and where its own levels pointed to a narrower gap. So a place that symmetry doesn't fix is usually taken from those bands, and is only rough.", "Coordinates of k are in the reciprocal axes of the conventional cell.", "The remaining notes are on the crystal's structure and ground state.", "r²SCAN can choose the wrong magnetic order, or give one to a crystal that really has none."], "caution": "Some of these results are doubtful; see the notes after them.", "values": {"band_gap_eV": 0.82, "gap_type": "indirect", "valence_top_at": "near k = (0.4, 0, 0)", "conduction_bottom_at": "Z", "least_direct_gap_eV": 1.12, "least_direct_gap_at": "near k = (0.3, 0.3, 0.5)", "sizes_of_the_largest_moments_within_atomic_spheres_μB": {"Pd": 0.52}}, "structure": {"cell": {"a": 4.663, "c": 9.233}, "sites": [["Pd", "4e", 0, 0, 0.3331], ["Mo", "2a", 0, 0, 0], ["O", "4f", 0.297, 0.297, 0], ["O", "8j", 0.3114, 0.3114, 0.3407]], "relaxed_in": "r²SCAN", "starting_structure": "a calculated one from the Alexandria database"}, "ground_state": {"method": "r²SCAN", "program": "dft", "energy_above_hull_meV_per_atom": 95, "band_gap_eV": 0.19, "magnetic_order": "antiferromagnetic"}, "notes_on_the_results": {"notes": ["HSE06 can hold up moments and open a false gap in a compound of a 4d or 5d metal that is really a metal, as many ruthenates and molybdates are."]}, "run_times": {"this_property": ["HSE06 single point with band energies, 4 runs (18 atoms, 75 k-points, spin-polarised): from 48 s to 69 s (both of those: bands at 15 k-points) on 16 vCPUs (AMD EPYC), summing to 3.8 min.", "PBEsol+U single point, 6 runs (18 atoms, 18 k-points, spin-polarised): 10 to 16 s each on 4 vCPUs (Intel Xeon), summing to 70 s.", "PBEsol+U search for the lowest filling of the orbitals (18 atoms, 18 k-points, spin-polarised, light settings): 65 s on 4 vCPUs (Intel Xeon).", "Together these used 70 vCPU-minutes."]}}